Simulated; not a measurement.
{"formula": "Sr2Ca2P2O", "space_group": "I4/mmm", "property": "large polarons", "method": {"name": "r²SCAN, by Fröhlich's model and Feynman's solution of it, from the band masses, the Born charges and the vibrations at Γ", "program": "dft", "known_error": "In our tests on six simple semiconductors and halides, the electrons' coupling lay within 20% of the value that follows from measurements in five (listed by Devreese, arXiv:cond-mat/0004497) and was half of it in CuCl (whose measured phonon we took from memory), and holes, edges of d or f bands and compounds of Pb, Bi or Po weren't tested."}, "notes": ["Masses are in electron masses, at the polar phonons' energy from each band edge, and α is the Fröhlich coupling. The model leaves out short-range forces, which can trap a carrier whatever its α.", "Here k is in the reciprocal vectors of the cell that is given.", "The remaining notes are on the crystal's structure and ground state.", "The gap in r²SCAN is typically 20 to 30% too narrow, by our tests."], "structure": {"cell": {"a": 4.56, "c": 15.808}, "sites": [["Sr", "4e", 0, 0, 0.1716], ["Ca", "4c", 0, 0.5, 0], ["P", "4e", 0, 0, 0.369], ["O", "2a", 0, 0, 0]], "relaxed_in": "r²SCAN", "starting_structure": "a calculated one, made by putting other elements into a structure from the Materials Project or the Crystallography Open Database and relaxing it with the learned potential PET-OMat"}, "values": {"electron_frohlich_coupling": 1.16, "electron_polaron_binding_meV": 45, "electron_polaron_mass_m_e": 0.38, "hole_frohlich_coupling": null, "hole_polaron_binding_meV": null, "hole_polaron_mass_m_e": null, "mean_longitudinal_polar_phonon_meV": 38}, "ground_state": {"method": "r²SCAN", "program": "dft", "energy_above_hull_meV_per_atom": 0, "magnetic_order": "none"}, "notes_on_the_results": {"notes": ["ε∞ is 6.38 and ε₀ is 19.5, and 1/ε∞ − 1/ε₀, as a mean over directions, is 0.105. The longitudinal polar modes that screen most lie between 30 and 56 meV.", "Electrons, at the zone-boundary point k = (0, 0, 1): the conductivity mass is 0.30, and α uses ⟨√m⟩² = 0.33. Summed over the polar modes, α is 1.16, and with a mean phonon of 38 meV the length √(ħ/2mω) is 17.5 Å. The polaron is bound by 44.6 meV, and its mass is 0.38. With the band's anisotropy, the coupling adds to the polaron's mass, to first order, as α = 1.31 would in a round band. By direction and band, the masses run from about 0.21 to 0.98 or more, so one mass stands for them only roughly.", "Holes, at the zone-boundary point k = (0, 0, 1): the conductivity mass is 0.59, and α uses ⟨√m⟩² = 0.76, over 2 bands. Summed over the polar modes, α is 1.77, and with a mean phonon of 38 meV the length √(ħ/2mω) is 11.5 Å. The polaron is bound by 68.8 meV, and its mass is 0.97. With the band's anisotropy, the coupling adds to the polaron's mass, to first order, as α = 2.50 would in a round band. The bands' mixing, which is left out, would make the polaron heavier. By direction and band, the masses run from about 0.16 to 29 or more, so one mass stands for them only roughly. The conductivity mass and the polaron's mass are unsure, since they depend on how the band is interpolated and averaged between the calculated directions. The band is no ellipsoid, and by a rough estimate its warping could change the polaron's mass by a tenth to a fifth. None of these numbers for the holes counts as a value, since in r²SCAN another valley, or a flat stretch of the band, lies within 0.05 eV of their edge, and the model leaves that out.", "Each band within 0.12 eV of an edge is calculated out to 0.4 Å⁻¹ from it, and interpolated smoothly between the calculated directions. The conductivity mass is from the carriers' mean squared speed in those bands, by Boltzmann's weights. Their kT is set to two fifths of the phonons' energy, so that a parabolic band's current would be carried at that energy.", "For the coupling and the range of masses, a band is taken as a parabola in each direction, which understates α and the polaron's mass where it flattens further out. Where it doesn't reach the phonons' energy, the parabola is fitted where it comes nearest to that, and is rough. In the coupling, a split-off band counts by its Boltzmann factor at 300 K, or is left out if it's over 0.04 eV away and flat in some direction. A polaron's mass is the conductivity mass times the factor that Feynman's whole solution gives for the ellipsoid that best fits its band."]}, "run_times": {"this_property": ["r²SCAN DFPT Γ-point phonons, permittivity and Born charges with their ground state (7 atoms, 100 k-points, further k-points of its own for the field's response): 43 s on 16 vCPUs (Intel Xeon).", "r²SCAN single point with band energies (7 atoms, 75 k-points, bands at 49 k-points): 11 s on 4 vCPUs (Intel Xeon).", "Together these used 12 vCPU-minutes."]}}